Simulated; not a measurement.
{"formula": "Cr2TeSe2", "space_group": "Immm", "property": "band gap", "method": {"name": "HSE06, without phonons or spin–orbit coupling", "program": "dft", "known_error": "In our tests HSE06 and r²SCAN disagreed on which magnets are half-metals, as on Co₂MnSi and Co₂FeSi, and we have no test of one spin's gap against measurement."}, "notes": ["HSE06 exaggerates a metal's splitting of the spins, and can make a half-metal of one that really has no such gap, or no moments.", "The calculation keeps the crystal's symmetry, so it could miss a gap that needs orbitals or charges to order, or atoms to pair.", "The remaining notes are on the crystal's structure and ground state.", "Without a U, r²SCAN can turn an insulating sulfide or selenide with moments into a metal, as r²SCAN did GaV₄S₈ in our tests, though most such metals had no gap in HSE06 either.", "r²SCAN can give a metal moments that are too large, or that the real one lacks, and can choose the wrong order.", "r²SCAN's large moments on Cr made several metals' volumes over 5% too large in our tests."], "values": {"band_gap_eV": 0.0, "gap_of_one_spin_eV": 1.99}, "structure": {"cell": {"a": 3.759, "b": 5.042, "c": 12.216}, "sites": [["Cr", "4i", 0, 0, 0.1638], ["Te", "2b", 0, 0.5, 0.5], ["Se", "4j", 0.5, 0, 0.3033]], "relaxed_in": "r²SCAN", "starting_structure": "a calculated one from the Alexandria database"}, "ground_state": {"method": "r²SCAN", "program": "dft", "energy_above_hull_meV_per_atom": 114, "band_gap_eV": 0.0, "band_gap_with_spin_orbit_eV": 0.0, "magnetic_order": "ferromagnetic"}, "notes_on_the_results": {"notes": ["It is a half-metal in HSE06: the minority spin has a gap of 1.99 eV, with the Fermi level about 0.2 eV above the gap's lower edge.", "In r²SCAN it is a half-metal too."]}, "run_times": {"this_property": ["HSE06 single point with band energies, 2 runs (5 atoms, 144 k-points, bands at 9 k-points, spin-polarised): 37 to 47 s each on 16 vCPUs (AMD EPYC).", "PBEsol+U single point, 6 runs (5 atoms, 32 k-points, spin-polarised): 5 to 9 s each on 4 vCPUs (AMD EPYC), summing to 45 s.", "PBEsol+U search for the lowest filling of the orbitals (5 atoms, 32 k-points, spin-polarised, light settings): 5 s on 4 vCPUs (AMD EPYC).", "Together these used 26 vCPU-minutes."]}}